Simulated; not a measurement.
{"formula": "NaBeN", "space_group": "Cmce", "property": "refractive index and optical absorption", "method": {"name": "r²SCAN by independent particles, moved to HSE06's gap, without excitons, local fields, phonons or spin–orbit coupling", "program": "dft", "known_error": "In our tests on 54 crystals with direct gaps over 1.2 eV, it missed the refractive index measured below the gap by 3% on average, while Abbe numbers were about a quarter too high, and absorption near the edge was often only half the measured."}, "notes": ["The onsets share the error of HSE06's gap. In our tests on 150 semiconductors to which it gave 1 to 4 eV, HSE06 missed the measured gap by 0.3 eV on average, and was up to about 1 eV too narrow in ionic ones.", "The remaining notes are on the crystal's structure and ground state.", "The gap in r²SCAN is typically 20 to 30% too narrow, by our tests."], "values": {"refractive_index_at_long_wavelengths": 1.96, "electronic_permittivity": 3.84, "refractive_index_at_589_nm": 2.04, "refractive_index_at_589_nm_by_polarisation": {"along a": 2.03, "along b": 2.05, "along c": 2.04}, "birefringence_at_long_wavelengths": 0.012, "birefringence_at_589_nm": 0.017, "abbe_number": null, "onset_of_direct_absorption_at_1_per_μm_eV": 2.65, "onset_above_band_gap_eV": 0.26, "onset_of_direct_absorption_at_10_per_μm_eV": 4.71, "direct_absorption_at_589_nm_per_μm": 0, "efficiency_of_an_ideal_solar_cell_0.5_μm_thick_by_direct_absorption_percent": 9.0}, "structure": {"cell": {"a": 8.116, "b": 5.638, "c": 5.657}, "sites": [["Na", "8d", 0.1756, 0, 0], ["Be", "8f", 0, 0.1299, 0.3695], ["N", "8f", 0, 0.1656, 0.6636]], "relaxed_in": "r²SCAN", "starting_structure": "a calculated one, made by putting other elements into a structure from the Materials Project or the Crystallography Open Database and relaxing it with the learned potential PET-OMat"}, "ground_state": {"method": "r²SCAN", "program": "dft", "energy_above_hull_meV_per_atom": 0, "magnetic_order": "none"}, "notes_on_the_results": {"notes": ["Every transition is moved up by 0.69 eV, which makes the least direct gap 2.47 eV, as in HSE06. The band gap in HSE06 is 2.39 eV, and without phonons nothing is absorbed between the two.", "The transition across r²SCAN's least direct gap, at Γ, is forbidden or nearly so: its Kane energy 2|p|²/m is under 0.01 eV. The first transition at that point whose mean Kane energy is 1 eV or more lies 0.16 eV higher.", "Some polarisation reaches 1 per μm at 2.63 eV, and at 3.75 eV all of them do, a spread of 1.12 eV. By axis, it is first reached at 3.75 eV along a, 2.63 eV along b and 2.63 eV along c.", "Up to 9 eV, the mean ε₂, smoothed by 0.1 eV, has a peak of 6.6 at 6.3 eV.", "The mean index rises by 0.0936 from 656 to 486 nm, for an Abbe number of 11.1, which doesn't count, since the crystal absorbs at or near those wavelengths.", "Sunlight (AM1.5G) offers 7.6 mA/cm² above the band gap of 2.39 eV, of which a film 500 nm thick on a mirror, with no reflection at its front, absorbs 4.7 by direct transitions. With only the radiative loss of a perfect absorber with that gap, a film's efficiency would be 9.0%.", "The remaining notes are on the crystal's structure and ground state.", "The crystal's relaxation began in space group P2_1/c with 12 atoms in the primitive cell, and ended within 0.03 Å of the higher symmetry of space group Cmce."]}, "run_times": {"this_property": ["HSE06 single point with band energies (12 atoms, 72 k-points, bands at 2 k-points): 8 s on 16 vCPUs (AMD EPYC).", "r²SCAN single point with independent-particle optics (12 atoms, 128 k-points, 64-point k-mesh for the optics, 64 bands, k·p interpolation between the k-points): 43 s on 4 vCPUs (AMD EPYC).", "r²SCAN single point with independent-particle optics (12 atoms, 128 k-points, 1 k-point for the optics, 17 empty bands): 9 s on 4 vCPUs (AMD EPYC).", "Together these used 5.6 vCPU-minutes."]}}